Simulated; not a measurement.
{"formula": "Sc2Se3", "space_group": "C2/m", "property": "point defect", "of": {"defect": "Se vacancy", "site": ["Se", "4i", 0.2565, 0, 0.7514]}, "method": {"name": "DD-RSH-CAM supercell at one k-point, with the atoms held where r²SCAN left them after a search in PBEsol, and corrected for its size", "program": "VASP 6.6.1, with our DFT code for the band gap and the permittivities, and pydefect 0.10.1 for the correction", "known_error": "Seven anion vacancies' levels were 0.2 eV from measured ones on average."}, "notes": ["A shallow level's depth isn't the hybrid's own, since the model takes its mass and permittivity from the study in r²SCAN."], "caution": "Some of these results are doubtful; see the notes after them.", "structure": {"cell": {"a": 6.67, "b": 11.542, "c": 6.666, "beta": 109.55}, "sites": [["Sc", "2a", 0, 0, 0], ["Sc", "2d", 0, 0.5, 0.5], ["Sc", "4g", 0, 0.3339, 0], ["Se", "4i", 0.2565, 0, 0.7514], ["Se", "8j", 0.2487, 0.3362, 0.7553]], "relaxed_in": "r²SCAN", "starting_structure": "a calculated one from the Alexandria database"}, "values": {"host_band_gap_eV": 1.65, "stable_charges": [2, 1, 0], "further_charges_may_be_stable": true, "transition_levels": [{"charges": "+2/+1", "above_valence_band_eV": 1.6, "below_conduction_band_eV": 0.05, "kind": "shallow donor"}, {"charges": "+1/0", "above_valence_band_eV": 1.63, "below_conduction_band_eV": 0.01, "kind": "shallow donor"}]}, "ground_state": {"method": "r²SCAN", "program": "our DFT code", "energy_above_hull_meV_per_atom": 0, "magnetic_order": "none"}, "notes_on_the_results": {"notes": ["Charges from +2 to 0 were calculated, in a supercell of 50 atoms whose images lie 10.9 Å apart. There, at one mean-value k-point, away from Γ, VASP relaxed six defect structures with PBEsol, and then, with r²SCAN, the best at each charge that the defect held. A relaxation stops, often at its first step in the second functional, once it is predicted to gain under 4 meV more in the first or 8 meV in the second, and that gain is counted. One that runs out of steps may have up to 50 meV left. The size correction (after Kumagai and Oba) uses a static permittivity of 22 to 24 by axis. Of two sites it is on the one that is lowest at a charge of +2, by 0.07 eV in PBEsol. Its other charges were started only there, and on another site its levels may differ.", "VASP then ran DD-RSH-CAM on two of the defect's structures and on the perfect cell, with the atoms held. Those are the states that were stable in r²SCAN or might become so, and the hybrid hasn't tested any other charge. The valence-band top is the perfect cell's highest level, moved by r²SCAN's step from its k-point to the true top, and the gap of 1.6 eV is DD-RSH-CAM's by our DFT code. DD-RSH-CAM's share of exact exchange falls from 100% at short range to 12% at long range, which is the inverse of the crystal's electronic permittivity, and is half way between at 0.4 Å.", "As the Fermi level rises through the gap, the defect's charge goes from +2 to +1, then 0. (+2/+1) is shallow: no deeper state of its electron was found, and a hydrogen-like model with a calculated band mass of 0.44 free-electron masses binds it by roughly 0.047 eV. (+1/0) is shallow: no deeper state of its electron was found, and a hydrogen-like model with a calculated band mass of 0.44 free-electron masses binds it by roughly 0.012 eV. No negative state was found to be stable in the gap.", "Counting from the valence-band top, the study from r²SCAN's energies, in HSE06's gap of 1.4 eV, has (+2/+1) shallow, about 0.047 eV from the conduction-band bottom by a hydrogen-like model; (+1/0) shallow, about 0.012 eV from the conduction-band bottom by a hydrogen-like model.", "At a charge of +2, its 4 nearest Sc (at first 2.69 to 2.75 Å away) move about 0.25 Å outwards.", "No run was made at a negative charge, since the search stops where PBEsol shows no level of the defect's own for more electrons, so such a state isn't ruled out.", "Another form of this crystal is 2 meV per atom lower, so this one may be unstable to a distortion that this supercell can't hold.", "The remaining notes are on the crystal's structure and ground state.", "At its size, the gap in r²SCAN is typically 20 to 40% too narrow, by our tests, and can be under half the real one."]}, "run_times": {"this_property": ["Our DFT code, r²SCAN DFPT permittivity and Born charges with their ground state (10 atoms, 4×4×4 k-mesh, 6×6×6 k-mesh for the density and further k-points of its own for the field's response): 83 s on 16 vCPUs (AMD EPYC).", "Our DFT code, RPA@r²SCAN dielectric matrix at one q-point with its ground state (10 atoms, 3 k-points, 1,009 empty bands, 150 eV screening cutoff): 17 s on 16 vCPUs (AMD EPYC).", "Our DFT code, DD-RSH-CAM single point (10 atoms, 4×4×4 k-mesh): 96 s on 16 vCPUs (AMD EPYC).", "Our DFT code, r²SCAN single point (10 atoms, 36 k-points): 6 s on 4 vCPUs (AMD EPYC).", "Our DFT code, HSE06 single point (10 atoms, 4×4×4 k-mesh): 45 s on 16 vCPUs (AMD EPYC).", "Our DFT code, r²SCAN single point with band energies (10 atoms, 84 k-points, bands at 4 k-points): 13 s on 4 vCPUs (AMD EPYC).", "Our DFT code, r²SCAN DFPT Γ-point phonons, permittivity and Born charges with their ground state (10 atoms, 4×4×4 k-mesh, 6×6×6 k-mesh for the density and further k-points of its own for the field's response): 92 s on 16 vCPUs (AMD EPYC).", "pydefect, finite-size charge corrections, 7 runs: 1 to 3 s each on 4 vCPUs (AMD EPYC), summing to 19 s.", "Its runs, timed or not, include those on the perfect crystal, and the semilocal search for the defect's structures."]}}